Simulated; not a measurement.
{"property": "capture of carriers at a defect's level", "host": "α-Al₂O₃", "formula": "Al2O3", "space_group": "R-3c", "defect": "an interstitial Rh", "symbol": "Rh_i", "level": "(+2/+1)", "series": ["Capture at the levels of Rh_i in α-Al₂O₃", "Capture at the (+2/+1) level of Rh_i in α-Al₂O₃, alone and with a neighbouring defect", "Capture at the (+2/+1) level of interstitials in α-Al₂O₃", "Capture at the (+2/+1) level of interstitial Rh, in several hosts"], "method": "Every value is calculated by DFT, and not measured, in our plane-wave PAW DFT code. Each is under its method's name: the screened hybrid HSE06; DD-r²SCAN, which is r²SCAN with a share of 1/ε∞ = 0.322 of unscreened exact exchange; the middle-range hybrid HISS; or plain r²SCAN, whose gap is too narrow. The cell has 190 sites, on r²SCAN's lattice, with one mean-value k-point and smooth cutoffs centred on 510 eV (HSE06 and HISS) and 540 eV (DD-r²SCAN and r²SCAN). Each charge's start came from a search of many sites, shapes and spins in r²SCAN and HSE06. HSE06 relaxed those starts. To find two states that a downhill path joins, one charge's structure is then given the other charge and relaxed. Each method relaxed both states at those spins, and followed each along the line through the minima, with closed shells kept unpolarised. Lower electronic states were searched for at both minima's structures, and not at the other points. The points take a looser SCF tolerance than the default, which moved a test's energy by under 0.2 meV. Where the carrier leaves its orbital on the defect, the difference of the two curves is extended as a straight line. Levels have Kumagai and Oba's correction (Phys. Rev. B 89, 195205), and count from that method's own band edges. The ions beyond the cell are added, as a second vibration that a point charge displaces, to the relaxation energies, Huang–Rhys factors, light, barriers and cross-sections. Cross-sections follow Alkauskas, Yan and Van de Walle (Phys. Rev. B 90, 075202), on each method's anharmonic curves. All take HSE06's electron–phonon coupling with the bands within 26 meV of the edge, uncorrected for the cell's charge, and a point charge's Sommerfeld factor at HSE06's harmonic mean mass. That analysis is by our own code. There is no spin–orbit coupling, dispersion term, vibrational entropy or narrowing of the gap by vibrations.", "lab_check": {"result": "This kind missed most of the marks that were set before it was compared with measurements. Only its levels passed. The figures are HSE06's, mostly for Si, Ge and GaN, and no gate oxide or silicon nitride was checked.", "levels": "Passed in HSE06 and DD-r²SCAN, and missed in the other two. 55 of 57 were found, and missed by 0.13 eV on average (10% of the gap), and by up to 0.67. DD-r²SCAN's missed by 0.13, HISS's by 0.18 and r²SCAN's by 0.28. Differences within a host missed by 0.14 eV, which is 90% of their mean size, though those over 0.2 eV had the right sign in 93% of pairs. The only three in oxides (Ga₂O₃ and ZnO) were all about 0.4 eV too shallow (34 to 71% of their depth). HSE06's gaps of GaN and AlN are 8% too narrow, and the other hybrids' 5 to 16% too wide. Oxides' gaps may be further off.", "relaxation_energies": "Missed. 20 were too large by 0.17 eV on average (53% of the measured mean), as an offset and not a factor, and the other hybrids' were larger still. In GaN about 0.07 eV of that comes from how the measured ones are defined. Changes within a host were good to 28%, and those over 0.1 eV had the right sign in 96% of pairs. Ten phonon energies were 37% too low, largely as they leave out the ions beyond the cell.", "light": "Missed. All 16 energies were too low, by 0.45 eV on average (17%; DD-r²SCAN's missed by 12% and HISS's by 11%) and by up to 1.3 in ZnO, though changes over 0.2 eV within a host all had the right sign. Ten widths in GaN were within 11% on average, but their order was unreliable.", "cross_sections": "Missed badly. 30 of 44 got a value. The 16 that release under three times their relaxation energy were off by a median factor of 10, and by up to 10⁵. The other 14 were off by a median factor of about 6,000, and by up to 10¹⁰ or more, nearly all too low, as were all 7 at attractive centres.", "barriers": "Missed. The cross-sections' own had a value for only 11, which missed by 0.02 eV on average, or as much as their size. Of the 16 classical barriers on the curves, 8 were under 0.1 eV, and the rest were 0.12 to 2.3 eV. So a high barrier or a small cross-section here doesn't show that the real capture is slow."}, "known_error": "A random sample, of 69 levels of 25 defects, was repeated in HSE06 in a cell about twice as large, at one k-point. In gaps over 2 eV the levels moved by 0.3% of the gap on average, the relaxation energies by 1.5% of their mean and the barriers by 5% of theirs. In narrower gaps those were 1.3%, 7% and 27%, the last mostly in a few cases. Cross-sections typically moved under twofold, but at worst by over 10⁵ (in Ge). By the later, fuller set of those repeats, about one in nine distances between the minima, and one in seven Huang–Rhys factors, moved by 10% or more. Searching 26 crossings in all coordinates changed their barriers by about 20% of their mean, and lowered 5 by over 0.1 eV. In a small cell, VASP's HSE06 repeated 172 sums of the two relaxation energies to 0.3% of their mean in the wider gaps, and to 0.5% in the narrower. In one more it ended in another electronic state, and was 55% higher. A barrier that rests on an extended curve is rough. Searching 47 defects again, with three times the random moves, found a state that was over 0.1 eV lower at 5 of their 154 stable charges (3%), all in oxides.", "definitions": "Q is the mass-weighted distance along the straight line from the higher charge's minimum (x = 0) to the lower's (x = 1). A charge's relaxation energy is its energy at the other's structure above its own minimum. Its phonon energy is from the cell's curvature along Q about that minimum, and its Huang–Rhys factor counts the phonons in its relaxation. A barrier on the curves is the least classical energy at which the two states meet, with the carrier at its band's edge. Tunnelling or a crossing off the line can make a real activation energy far lower, and a repulsive centre's field adds to it. Marcus's is (released − λ)²/4λ, for the mean relaxation energy λ, where the two are within twofold. A capture is inverted if it releases more than the final charge's relaxation energy. Light's energies are vertical ones, between the level and that band's edge. They're given where they lie in the gap and both charges keep the carrier on the defect, and don't show that it glows. A width is at half height, for a Gaussian. It takes one vibration along the line for all those in the cell, and so is narrower than they would give wherever soft and stiff ones both take part. A cross-section is for direct capture by many phonons alone, into one final structure, and is the coefficient over √(3kT/m), with the density-of-states mass. It leaves out capture through excited or hydrogen-like states, other vibrations, Auger capture and light, so a real one can be far larger. The carrier is taken to be in its band, though many oxides trap holes by themselves. A host's atom between the sites, with an empty site beside it, has sometimes just swung aside by about 1 Å, with its bonds whole. A small v is a vacancy.", "notes_with_values_in_HSE06_unless_they_name_another_method": ["Some of these results are doubtful; see the notes after them."], "band_gap_eV": {"HSE06": 8.11, "DD-r²SCAN": 10.15, "HISS": 9.45, "r²SCAN": 7.15}, "level_above_valence_band_eV": {"HSE06": 3.95, "DD-r²SCAN": 4.8, "HISS": 4.56, "r²SCAN": 3.15}, "distance_between_the_minima_u½Å": {"HSE06": 1.48, "DD-r²SCAN": 1.49, "HISS": 1.49, "r²SCAN": 1.45}, "longest_move_of_an_atom_Å": {"HSE06": 0.13, "DD-r²SCAN": 0.14, "HISS": 0.14, "r²SCAN": 0.13}, "part_of_each_relaxation_energy_from_ions_beyond_the_cell_eV": 0.39, "states": [{"charge": 2, "net_spin_μB": 1, "structure_in_HSE06": "One Rh lies between the sites, with 6 O at 2.02 to 2.16 Å and 2 Al at 2.28 Å.", "relaxation_energy_eV": {"HSE06": 1.56, "DD-r²SCAN": 1.65, "HISS": 1.67, "r²SCAN": 1.46}, "phonon_energy_meV": {"HSE06": 70, "DD-r²SCAN": 72, "HISS": 72, "r²SCAN": 68}, "Huang_Rhys_factor": {"HSE06": 20.0, "DD-r²SCAN": 21.0, "HISS": 21.0, "r²SCAN": 19.0}}, {"charge": 1, "net_spin_μB": 2, "structure_in_HSE06": "One Rh lies between the sites, with 6 O at 2.15 Å and 2 Al at 2.24 Å.", "relaxation_energy_eV": {"HSE06": 1.68, "DD-r²SCAN": 1.78, "HISS": 1.79, "r²SCAN": 1.6}, "phonon_energy_meV": {"HSE06": 69, "DD-r²SCAN": 70, "HISS": 71, "r²SCAN": 68}, "Huang_Rhys_factor": {"HSE06": 22.0, "DD-r²SCAN": 23.0, "HISS": 23.0, "r²SCAN": 21.0}}], "electron_capture": {"reaction": "Rh_i(+2) + e⁻ → Rh_i(+1)", "centre": "attractive", "energy_released_eV": {"HSE06": 4.17, "DD-r²SCAN": 5.35, "HISS": 4.89, "r²SCAN": 4.0}, "barrier_rests_on_an_extended_curve_in": "HSE06", "Marcus's_barrier_eV": {"HSE06": 1.0, "DD-r²SCAN": 1.93, "HISS": 1.44, "r²SCAN": 1.0}, "emitted_light_eV": {"HSE06": 2.48, "DD-r²SCAN": 3.57, "HISS": 3.1, "r²SCAN": 2.4}, "its_width_at_0_K_eV": {"HSE06": 0.88, "DD-r²SCAN": 0.91, "HISS": 0.91, "r²SCAN": 0.85}, "absorbed_light_that_frees_the_carrier_eV": {"HSE06": 5.73, "DD-r²SCAN": 7.0, "HISS": 6.55, "r²SCAN": 5.47}, "doubts_on_the_cross_section": "With the coupling at Rh_i(+1) instead, HSE06 gives 4.6e-21 cm², though that coupling may be another orbital's. An attractive centre often captures much faster through its hydrogen-like states.", "direct_multiphonon_cross_section_at_300_K_cm²": {"HSE06": 1.7e-24, "DD-r²SCAN": "under 1e-24", "HISS": "under 1e-24", "r²SCAN": 2.1e-24}, "in_HSE06": {"coupling_eV_per_u½Å": 0.0006, "coupling_taken_at": "Rh_i(+2)", "Sommerfeld_factor_at_300_K": 20.0, "coefficient_at_300_K_cm³_per_s": 3.2e-17, "cross_section_cm²": {"150 K": 1.4e-24, "450 K": 4.8e-24}, "its_activation_energy_near_300_K_eV": 0.04}}, "hole_capture": {"reaction": "Rh_i(+1) + h⁺ → Rh_i(+2)", "centre": "repulsive", "energy_released_eV": {"HSE06": 3.95, "DD-r²SCAN": 4.8, "HISS": 4.56, "r²SCAN": 3.15}, "barrier_rests_on_an_extended_curve_in": "HSE06, DD-r²SCAN, HISS and r²SCAN", "Marcus's_barrier_eV": {"HSE06": 0.83, "DD-r²SCAN": 1.38, "HISS": 1.16, "r²SCAN": 0.43}, "emitted_light_eV": {"HSE06": 2.38, "DD-r²SCAN": 3.15, "HISS": 2.89, "r²SCAN": 1.68}, "its_width_at_0_K_eV": {"DD-r²SCAN": 0.77}, "absorbed_light_that_frees_the_carrier_eV": {"HSE06": 5.63, "DD-r²SCAN": 6.58, "HISS": 6.35, "r²SCAN": 4.75}, "doubts_on_the_cross_section": "The coupling along the line is very weak, as it is where symmetry forbids it, so other vibrations, or a band just past the edge, may carry the capture.", "direct_multiphonon_cross_section_at_300_K_cm²": {"HSE06": "under 1e-24", "DD-r²SCAN": "under 1e-24", "HISS": "under 1e-24", "r²SCAN": "under 1e-24"}, "in_HSE06": {"coupling_eV_per_u½Å": 0.0001, "coupling_taken_at": "Rh_i(+2)", "Sommerfeld_factor_at_300_K": 0.0013}}, "agreement_between_methods": {"the_level_lies": {"in the gap's lower half": "HSE06, DD-r²SCAN, HISS and r²SCAN"}, "the_lower_barrier_on_the_curves_is": {"neither, within 0.05 eV or both too high": "HSE06 and HISS", "the electron's": "DD-r²SCAN", "the hole's": "r²SCAN"}, "the_electron's_capture_is": {"inverted": "HSE06, DD-r²SCAN, HISS and r²SCAN"}, "the_hole's_capture_is": {"inverted": "HSE06, DD-r²SCAN, HISS and r²SCAN"}, "range_of_λ_among_the_hybrids_as_percent_of_its_mean": 6}, "atoms_in_HSE06": {"orbital_that_takes_the_carrier": "By Löwdin's projections at x = 0.5 and one k-point, which can make like atoms differ, it has 62% on Rh1 (mostly d), 8% on O1 (mostly p), 8% on O2 (mostly p), 8% on O4 (mostly p) and 8% on O3 (mostly p), and 0% on the half of the atoms that is furthest from the defect.", "bonds_and_near_distances_that_change_most_Å_from_+2_to_+1": ["O1–Rh1 2.016 → 2.149", "O2–Rh1 2.016 → 2.149", "O3–Rh1 2.016 → 2.149", "O4–Rh1 2.016 → 2.149", "Al3–O1 2.035 → 1.916", "Al4–O2 2.035 → 1.916"], "columns": "atom | place at x = 0, in Å from the defect's middle | move to x = 1, in Å | moments at x = 0 and 1, in μB | Bader charges likewise", "nearest_atoms": ["Rh1 | 0.00 0.00 0.00 | 0.00 0.00 0.00 | 0.69 1.46 | 0.75 0.31", "O1 | -0.80 1.49 -1.10 | -0.04 0.10 -0.08 | 0.01 0.08 | -1.55 -1.63", "O2 | 0.80 -1.49 1.10 | 0.04 -0.10 0.08 | 0.01 0.08 | -1.55 -1.64", "O3 | 0.88 1.43 1.11 | 0.07 0.09 0.07 | 0.01 0.08 | -1.55 -1.64", "O4 | -0.88 -1.43 -1.11 | -0.07 -0.09 -0.07 | 0.01 0.08 | -1.55 -1.63", "O5 | 1.78 -0.06 -1.21 | 0.01 -0.01 0.03 | 0.11 0.08 | -1.62 -1.63", "O6 | -1.78 0.06 1.21 | -0.01 0.01 -0.03 | 0.11 0.08 | -1.62 -1.64", "Al1 | 0.05 -0.01 -2.27 | -0.05 0.01 0.04 | 0.00 0.00 | 2.57 2.56", "Al2 | -0.05 0.01 2.27 | 0.05 -0.01 -0.04 | 0.00 0.00 | 2.57 2.56", "Al3 | 0.01 2.79 -2.44 | -0.02 -0.01 0.01 | 0.00 0.00 | 2.59 2.59", "Al4 | -0.01 -2.79 2.44 | 0.02 0.01 -0.01 | 0.00 0.00 | 2.59 2.59"]}, "curves_in_HSE06": {"columns": "x | Q in u½Å | the cell's energy in eV above its own minimum, of Rh_i(+2) | of Rh_i(+1). Brackets mark a point that the curve leaves out, as one charge's electrons are changing their state there or before it, and a dash one that wasn't obtained.", "points": ["-1.33 | -1.97 | 2.619 | –", "-1.00 | -1.48 | 1.416 | (5.322)", "-0.67 | -0.99 | 0.614 | 3.734", "-0.34 | -0.50 | 0.150 | 2.348", "0.00 | 0.00 | 0.000 | 1.288", "0.25 | 0.37 | 0.078 | 0.715", "0.50 | 0.74 | 0.306 | 0.313", "0.75 | 1.11 | 0.674 | 0.077", "1.00 | 1.48 | (1.170) | 0.000", "1.33 | 1.97 | (1.765) | 0.136", "1.70 | 2.52 | – | 0.596", "2.08 | 3.08 | – | 1.397", "2.49 | 3.67 | – | 2.599"]}, "host_crystal": {"primitive_cell_Å": ["-4.7596 0.0000 0.0000", "2.3798 -4.1219 0.0000", "-2.3798 1.3740 4.3321"], "supercell_matrix": [[-2, -3, -1], [0, 2, -1], [3, 0, -1]], "nearest_image_Å": 12.7, "means_over_directions_in_r²SCAN": {"optical_permittivity": 3.1, "static_permittivity": 10.1, "mean_longitudinal_optical_phonon_meV": 108}, "masses_of_one_band_and_valley_in_HSE06": {"electron": {"density_of_states": 0.38, "harmonic_mean": 0.38}, "hole": {"density_of_states": 2.1, "harmonic_mean": 0.9}}}, "notes_on_the_results": {"notes_with_values_in_HSE06_unless_they_name_another_method": ["In HSE06, HISS and r²SCAN the carrier changes its orbital on the defect between the minima. The curves keep to one orbital, so barriers beyond that change are less sure."]}, "run_times": ["HSE06 relaxation and search for lower electronic states in our DFT code, 3 runs (191 atoms): 27 to 38 s each on one H200.", "HSE06 in our DFT code: both charges' relaxations, the points of both curves, and the searches for lower electronic states (191 atoms): 205 s on one H200.", "HSE06 relaxation of the perfect supercell, and band edges in the primitive cell, in our DFT code (190 atoms): 22 s on one H200.", "HSE06 electron–phonon couplings with the band edges in our DFT code (191 atoms): 142 s on one H200.", "DD-r²SCAN in our DFT code: both charges' relaxations, the points of both curves, and the searches for lower electronic states (191 atoms): 274 s on one H200.", "DD-r²SCAN relaxation of the perfect supercell, and band edges in the primitive cell, in our DFT code (190 atoms): 14 s on one H200.", "HISS in our DFT code: both charges' relaxations, the points of both curves, and the searches for lower electronic states (191 atoms): 227 s on one H200.", "HISS relaxation of the perfect supercell, and band edges in the primitive cell, in our DFT code (190 atoms): 28 s on one H200.", "r²SCAN in our DFT code: both charges' relaxations, the points of both curves, and the searches for lower electronic states (191 atoms): 471 s on 32 vCPUs (AMD EPYC).", "r²SCAN relaxation of the perfect supercell, and band edges in the primitive cell, in our DFT code (190 atoms): 12 s on 32 vCPUs (AMD EPYC)."]}